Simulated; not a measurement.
{"formula": "K2PuHfSe4", "space_group": "P2/m", "property": "band gap", "method": {"name": "HSE06, without phonons or spin–orbit coupling", "program": "dft", "known_error": "In our tests HSE06 left no gap in two magnets that are measured to have one of about 1 eV or more."}, "notes": ["The calculation keeps the crystal's symmetry, so it could miss a gap that needs orbitals or charges to order, or atoms to pair.", "The remaining notes are on the crystal's structure and ground state.", "A partly filled 5f shell has several states in r²SCAN, and a calculation can end in one that is up to 0.1 eV per atom above the lowest, with another gap and another ranking of the magnetic orders. In our tests, r²SCAN's volumes for metals with moments on plutonium ran from 6% too small to 10% too large.", "The ground state's moments on plutonium are the spins alone, without the orbital moments that spin–orbit coupling brings. The real moments on plutonium, and their order, may be quite different, and in many such metals they vanish.", "DFT can miss strong correlation in the 5f bands of plutonium, so the real states at the Fermi level may be quite different.", "r²SCAN+rVV10 can give a metal moments that are too large, or that the real one lacks, and can choose the wrong order."], "values": {"band_gap_eV": 0.0}, "structure": {"cell": {"a": 7.182, "b": 4.049, "c": 7.894, "beta": 106.89}, "sites": [["K", "1a", 0, 0, 0], ["K", "1e", 0.5, 0.5, 0], ["Pu", "1f", 0, 0.5, 0.5], ["Hf", "1g", 0.5, 0, 0.5], ["Se", "2m", 0.2605, 0, 0.709], ["Se", "2n", 0.2857, 0.5, 0.2987]], "relaxed_in": "r²SCAN+rVV10", "starting_structure": "a calculated one from the Alexandria database"}, "ground_state": {"method": "r²SCAN+rVV10", "program": "dft", "energy_above_hull_meV_per_atom": 30, "band_gap_eV": 0.0, "band_gap_with_spin_orbit_eV": 0.0, "magnetic_order": "ferromagnetic"}, "notes_on_the_results": {"notes": ["It isn't counted as a half-metal in HSE06: the minority spin has a gap of 2.58 eV, but the Fermi level lies at or beyond its upper edge."]}, "run_times": {"this_property": ["HSE06 single point with band energies, 2 runs (8 atoms, 72 k-points, bands at 10 k-points, spin-polarised): 33 to 35 min each on 16 vCPUs (Intel Xeon).", "PBEsol+U single point, 3 runs (8 atoms, 12 k-points, spin-polarised): 15 to 21 s each on 4 vCPUs (Intel Xeon), summing to 55 s.", "PBEsol+U search for the lowest filling of the orbitals (8 atoms, 12 k-points, spin-polarised, light settings): 27 s on 4 vCPUs (Intel Xeon).", "Together these used 18 vCPU-hours."]}}